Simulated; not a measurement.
{"formula": "PmSI", "space_group": "R-3m", "property": "relaxed structure and formation energy", "method": {"name": "r²SCAN+rVV10", "program": "our DFT code", "known_error": "On layered crystals in our tests, it missed measured formation enthalpies by 0.08 eV per atom and volumes by 1.9% on average. Its competing phases and elements may have used any of our builds. Put on one zero, their energies agreed within 0.13 meV per atom in nine of ten, but about one magnetic run in fifty ended in another state."}, "notes": ["A learned potential took the relaxation's first steps, and DFT finished it. No distortion of lower symmetry was looked for, except any that an order of spins or orbitals brings, so the crystal may be unstable against one.", "The values with spin–orbit coupling rest on a further run, with no atom moved. All the others leave it out. In our tests on six compounds, our DFT code and VASP differed by 0.01 eV per atom on average in the coupling's effect on the formation energy.", "The hull is built from a list of measured and predicted phases of these elements, in the same method. Most of those were relaxed by a learned potential and then loosely by DFT, which in a few left the potential's cell as it was.", "The density takes Pm's mass number as 145.", "Pm is calculated as trivalent, with its 4f electrons held in the core, so their moment and levels are left out. Its PAW file is pslibrary's, regenerated with an added f projector that was set by agreement with VASP.", "Holding 4f in the core leaves false steps in formation energy from one lanthanide to the next. The energy above the hull mostly cancels these steps. A frozen 4f shell overstates the lanthanides' contraction. In our r²SCAN tests against measured cells, insulators' volumes were typically 2% too large with Pr or Nd and 1 to 2% too small with Dy to Tm, against 0.5% too large with Y, La or Lu.", "Promethium has no stable isotope, so this crystal is radioactive.", "The gap in r²SCAN+rVV10 is usually too narrow, but the 4f levels that are left out, above all Pr's and Tb's, can really lie inside a wide gap, and make the real one narrower still.", "With spin–orbit coupling a gap in r²SCAN+rVV10 is usually too narrow, so it needn't be nearer the real one than the gap without.", "Its values with spin–orbit coupling are our DFT code's without it, plus the changes that VASP finds in r²SCAN, since our DFT code can't add it with our PAW files that hold 4f electrons in the core."], "structure": {"cell": {"a": 4.586, "c": 32.763}, "sites": [["Pm", "6c", 0, 0, 0.1117], ["S", "6c", 0, 0, 0.1983], ["I", "6c", 0, 0, 0.384]], "relaxed_in": "r²SCAN+rVV10", "before_relaxation": {"source": "a guess, made by putting other elements into another crystal's structure, and relaxing or resizing it with learned potentials", "space_group": "R-3m", "cell": {"a": 4.606, "c": 33.711}, "sites": [["Pm", "6c", 0, 0, 0.1141], ["S", "6c", 0, 0, 0.1976], ["I", "6c", 0, 0, 0.3882]]}}, "values": {"formation_energy_eV_per_atom": -2.087, "energy_above_hull_meV_per_atom": 0, "band_gap_eV": 2.68, "gap_is_direct": false, "least_direct_gap_eV": 3.01, "density_g_per_cm3": 5.07, "volume_Å3_per_atom": 33.16, "magnetic_order_without_4f_moments": "none", "formation_energy_with_spin_orbit_eV_per_atom": -2.073, "band_gap_with_spin_orbit_eV": 2.58, "least_direct_gap_with_spin_orbit_eV": 2.91, "dimensions_of_bonding": 2, "is_polar": false, "nearest_neighbours_Å": {"Pm–S": 2.76, "Pm–I": 3.32}, "neighbours": {"Pm": "4 S (3 at 2.76 and 1 at 2.84 Å) and 3 I at 3.32 Å", "S": "4 Pm (3 at 2.76 and 1 at 2.84 Å)", "I": "3 Pm at 3.32 Å"}, "lowest_mixture_of_other_formulas": [{"formula": "Pm2S3", "space_group": "Pnma", "share_of_atoms": 0.556, "formation_energy_eV_per_atom": -2.428, "structure_is_by_analogy": true}, {"formula": "PmI3", "space_group": "Cmcm", "share_of_atoms": 0.444, "formation_energy_eV_per_atom": -1.651, "structure_is_by_analogy": true}], "energy_above_that_mixture_meV_per_atom": -5}, "notes_on_the_results": {"notes": ["Through its 4 S and 3 I, Pm shares edges with 9 Pm.", "The strongest bonds, judged by their lengths, form layers, and the shortest contact between those is I–I at 4.25 Å.", "The formation energy is relative to double hcp Pm, orthorhombic S₈ and solid I₂.", "Another structure of this formula, one built by analogy with a form of NdSI, in space group Pbca, lies 8 meV per atom above the crystal.", "No moments survive from a start with parallel spins.", "The band gap is indirect, from Γ to a point near k = (0.33, 0.33, 0). The least direct gap lies at Γ. Here k is in the reciprocal axes of the conventional cell.", "In VASP's r²SCAN, the gap with spin–orbit coupling is 2.62 eV, against 2.72 eV without it. Its band edges weren't searched for again with spin–orbit coupling, so its gap with that may be too wide."]}, "run_times": {"relaxation_and_ground_state": ["The learned potential PET-OMat, first guess at the structure, which DFT may not use (6 atoms): 12 s on 4 vCPUs (AMD EPYC).", "Our DFT code, r²SCAN+rVV10 single point (6 atoms, 50 k-points, spin-polarised): 10 s on 4 vCPUs (Intel Xeon).", "Our DFT code, r²SCAN+rVV10 relaxation (6 atoms, 50 k-points, 7 steps): 15 s on 4 vCPUs (Intel Xeon).", "Our DFT code, r²SCAN+rVV10 relaxation (6 atoms, 242 k-points, 2 steps): 8 s on 16 vCPUs (Intel Xeon).", "Our DFT code, r²SCAN+rVV10 single point with band energies, 2 runs (6 atoms, 50 k-points): 7 s (bands at 14 k-points) and 15 s (bands at 57 k-points) on 4 vCPUs (Intel Xeon)."]}}